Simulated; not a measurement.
{"formula": "MgIn2O4", "space_group": "Fd-3m", "property": "band gap under pressure", "method": {"name": "r²SCAN, from cells of slightly less and more volume with the shape and atoms relaxed, at 0 K", "program": "dft", "known_error": "In our tests of r²SCAN on nine mostly stiff crystals without moments, the gap's dE/d ln V was on average 1.0 eV from the measured one and its dE/dP 7 meV per GPa, though a soft crystal's error per GPa can be many times that."}, "notes": ["The remaining notes are on the crystal's structure and ground state.", "The gap in r²SCAN is typically 20 to 30% too narrow, by our tests."], "caution": "The crystal's structure or ground state is in some doubt; see the notes after the results.", "structure": {"origin_choice": 2, "cell": {"a": 8.944}, "sites": [["Mg", "8a", 0.125, 0.125, 0.125], ["In", "16d", 0.5, 0.5, 0.5], ["O", "32e", 0.2561, 0.2561, 0.2561]], "relaxed_in": "r²SCAN", "starting_structure": "a calculated one from the Alexandria database"}, "values": {"gap_slope_with_pressure_meV_per_GPa": 35.6, "gap_slope_with_log_volume_eV": -5.27, "least_direct_gap_slope_with_log_volume_eV": -5.27, "hydrostatic_bulk_modulus_GPa": 148}, "ground_state": {"method": "r²SCAN", "program": "dft", "energy_above_hull_meV_per_atom": 39, "band_gap_eV": 2.6, "magnetic_order": "none"}, "notes_on_the_results": {"notes": ["With 2% less and more volume (steps of 0.02 in ln V), and the shape and atoms relaxed, the pressure changes by +3.09 and −2.82 GPa, which is a bulk modulus of 148 GPa.", "The r²SCAN gap changes by +106 meV when squeezed and by −105 meV when stretched, so dE/d ln V is −5.27 eV and dE/dP is 35.6 meV per GPa.", "The gap stays direct, so the least direct gap has nearly the same slope.", "The remaining notes are on the crystal's structure and ground state.", "Another structure of this formula, one from the Materials Project in space group Imma, lies 6 meV per atom below the crystal."]}, "run_times": {"this_property": ["r²SCAN relaxation in a fixed cell, 3 runs (14 atoms, 6×6×6 k-mesh): from 14 s (2 steps) to 15 s (3 steps) on 4 vCPUs (AMD EPYC), summing to 43 s.", "r²SCAN single point with band energies, 3 runs (14 atoms, 4×4×4 k-mesh, bands at 22 k-points): 8 s each on 4 vCPUs (AMD EPYC), summing to 24 s.", "Together these used 4.5 vCPU-minutes."]}}